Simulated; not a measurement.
{"formula": "Tb3Pd7P4", "space_group": "C2/m", "property": "plasma frequency and Fermi velocity", "method": {"name": "r²SCAN", "program": "Our DFT code and BoltzTraP2 26.3.1", "known_error": "In our tests on 28 metals, its plasma frequencies missed the measured ones by 13% in the median and were mostly too high, most of all in the magnets Fe and FeSn, at 1.7 and 2.6 times the measured."}, "notes": ["BoltzTraP2 interpolated the bands from 1840 irreducible k-points. The sums over the Fermi surface are at 300 K, without spin–orbit coupling. The plasma frequency is Drude's, unscreened. All electrons are taken to have one mean free path λ, which isn't calculated. Correlations that make electrons heavier are left out.", "The remaining notes are on the crystal's structure and ground state.", "Tb is calculated as trivalent, with its 4f electrons held in the core, so their moment and levels are left out. Its PAW file is pslibrary's, regenerated with an added f projector that was set by agreement with VASP."], "structure": {"cell": {"a": 15.342, "b": 3.994, "c": 9.37, "beta": 125.7}, "sites": [["Tb", "2a", 0, 0, 0], ["Tb", "4i", 0.3197, 0, 0.3236], ["Pd", "2c", 0, 0, 0.5], ["Pd", "4i", 0.1671, 0, 0.4193], ["Pd", "4i", 0.3044, 0, 0.9698], ["Pd", "4i", 0.4906, 0, 0.7161], ["P", "4i", 0.1057, 0, 0.8193], ["P", "4i", 0.3412, 0, 0.7466]], "relaxed_in": "r²SCAN", "starting_structure": "a calculated one from the Materials Project"}, "values": {"plasma_frequency_eV": 2.61, "rms_fermi_velocity_1e5_m_per_s": 2.84, "resistivity_times_mean_free_path_1e-16_ohm_m2": 23.0, "lowest_plasma_frequency_eV": 2.2, "highest_plasma_frequency_eV": 2.98, "resistivity_times_mean_free_path_along_best_axis_1e-16_ohm_m2": 18.1, "resistivity_times_mean_free_path_along_worst_axis_1e-16_ohm_m2": 37.0}, "ground_state": {"method": "r²SCAN", "program": "our DFT code", "energy_above_hull_meV_per_atom": 1, "magnetic_order_without_4f_moments": "none"}, "notes_on_the_results": {"notes": ["The plasma frequency is 2.98 eV along b, 2.58 at 8° from [10−1] and 2.20 at 24° from [101], with a root mean square of 2.61. On their own k-mesh, these sums have 0.54 states per eV and atom at the Fermi level.", "The resistivity times λ is 18.1 × 10⁻¹⁶ Ω m² along b, 20.7 at 7° from c and 37.0 at 7° from the normal to the bc plane, with a harmonic mean of 23.0."]}, "run_times": {"this_property": ["Our DFT code, r²SCAN single point with band energies, 8 runs (14 atoms, 225 k-points): from 16 s (bands at 95 k-points) to 61 s (bands at 920 k-points) on 16 vCPUs (AMD EPYC), summing to 4.5 min.", "BoltzTraP2, band interpolation and Boltzmann transport, 4 runs (14 atoms, 6 bands): from 4 s (95 irreducible k-points) to 15 s (1,840 irreducible k-points) on 4 vCPUs, summing to 30 s.", "Together these used 73 vCPU-minutes."]}}